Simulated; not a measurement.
{"formula": "HfZr2NiIr2Al3", "space_group": "Amm2", "property": "electric field gradients and quadrupole couplings", "method": {"name": "r²SCAN", "program": "our DFT code", "known_error": "These runs use's own PAW data, which differ from the ground state's."}, "notes": ["The gradients are for atoms at rest. Vzz is the tensor's principal value of largest size. A coupling is the size of eQVzz/h, for the isotope's tabulated quadrupole moment Q (Stone, IAEA, INDC(NDS)-0833, 2021). A site's number counts its element's sites in the structure's order.", "Spin–orbit coupling is left out, which can move the gradients at and beside Hf and Ir. In our tests it moved some heavy elements' by next to nothing, and Bi's in Bi₂Se₃ by over half."], "caution": "Some of these results are doubtful; see the notes after them.", "values": {"sites": {"Hf": {"Vzz_1e21_V_per_m2": 16.8, "asymmetry": 0.13, "isotope": "177Hf", "quadrupole_coupling_size_MHz": 1369, "highest_NQR_line_MHz": 293}, "Zr": {"Vzz_1e21_V_per_m2": 6.58, "asymmetry": 0.29, "isotope": "91Zr", "quadrupole_coupling_size_MHz": 28.0, "highest_NQR_line_MHz": 8.27}, "Ni": {"Vzz_1e21_V_per_m2": 2.79, "asymmetry": 0.18, "isotope": "61Ni", "quadrupole_coupling_size_MHz": 10.9, "highest_NQR_line_MHz": 5.5}, "Ir": {"Vzz_1e21_V_per_m2": 43.3, "asymmetry": 0.04, "Vzz_axis": "along a", "isotope": "191Ir", "quadrupole_coupling_size_MHz": 855, "highest_NQR_line_MHz": 428}, "Al1": {"Vzz_1e21_V_per_m2": 0.99, "asymmetry": 0.72, "isotope": "27Al", "quadrupole_coupling_size_MHz": 3.52, "highest_NQR_line_MHz": 0.975}, "Al2": {"Vzz_1e21_V_per_m2": 0.87, "asymmetry": 0.49, "isotope": "27Al", "quadrupole_coupling_size_MHz": 3.07, "highest_NQR_line_MHz": 0.884}}}, "structure": {"cell": {"a": 3.451, "b": 12.263, "c": 7.109}, "sites": [["Hf", "2a", 0, 0, 0], ["Zr", "4d", 0, 0.2021, 0.3944], ["Ni", "2a", 0, 0, 0.5981], ["Ir", "4e", 0.5, 0.1654, 0.0959], ["Al", "2b", 0.5, 0, 0.3503], ["Al", "4e", 0.5, 0.1228, 0.7206]], "relaxed_in": "r²SCAN", "starting_structure": "a calculated one from the Open Quantum Materials Database"}, "ground_state": {"method": "r²SCAN", "program": "our DFT code", "energy_above_hull_meV_per_atom": 18, "magnetic_order": "none"}, "notes_on_the_results": {"notes": ["By Löwdin's projections in our DFT code, Ir's d orbitals hold 8.02 electrons, and dxy + dx²−y² − (dxz + dyz)/2 − dz² is +0.02, with z along the axis of Vzz. These counts move charge from anions to cations, so they compare only between sites with like neighbours, and to about 0.03 electron. A positive imbalance makes Vzz more positive, but uneven p orbitals, which aren't counted, often outweigh it.", "The gradient at Ir is less sure than the known error says.", "The gradient at Ni is less sure than the known error says. In our repeats of gradients over 0.3 × 10²¹ V/m² that passed our other checks, our DFT code's and VASP's sizes differed by over a quarter at 17 of 48 sites of Ni, against 4% of the sites of most other elements.", "At Hf, Zr, Ni, Al1 and Al2, a coarser mesh of k-points may change the gradient by up to a quarter, or by 0.04 × 10²¹ V/m² where it is small."]}, "run_times": {"this_property": ["Our DFT code, r²SCAN single point with electric field gradients (9 atoms, 2,880 k-points): 1.9 min on 4 vCPUs (Intel Xeon).", "Our DFT code, r²SCAN single point with electric field gradients on a coarser k-mesh as a check (9 atoms, 1,296 k-points): 98 s on 4 vCPUs (Intel Xeon).", "Our DFT code, r²SCAN single point (9 atoms, 576 k-points): 63 s on 4 vCPUs (AMD EPYC).", "Together these used 19 vCPU-minutes."]}}